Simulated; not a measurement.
{"formula": "RbYSi2O6", "space_group": "C2/c", "property": "spin–orbit splittings at the band edges", "method": {"name": "r²SCAN with spin–orbit coupling", "program": "dft", "known_error": "In our tests on 11 semiconductors with no atom heavier than tellurium, r²SCAN's split-off energies were typically 5% under the measured ones (in Carrier and Wei, arXiv:cond-mat/0403409), while its gaps are usually too narrow, and its spin splittings have had only one test against measurement (Sakano et al., arXiv:1205.3005)."}, "notes": ["The bands, and so the gap, were made self-consistent with spin–orbit coupling, with no atom moved.", "The crystal has an inversion, which with time reversal keeps every level twofold, so no band's spins are split.", "Coordinates of k are in the reciprocal axes of the conventional cell.", "The remaining notes are on the crystal's structure and ground state.", "The gap in r²SCAN is typically 20 to 30% too narrow, by our tests."], "values": {"r²SCAN_gap_without_the_coupling_eV": 5.75, "r²SCAN_gap_with_the_coupling_eV": 5.75, "valence_top_at": "zone-boundary point k = (1, 0, 0)", "conduction_bottom_at": "Γ", "valence_spin_splitting_meV": 0, "valence_spin_splitting_coefficient_α_eV_Å": 0, "conduction_spin_splitting_meV": 0, "conduction_spin_splitting_coefficient_α_eV_Å": 0}, "structure": {"cell": {"a": 10.26, "b": 9.922, "c": 5.44, "beta": 101.5}, "sites": [["Rb", "4e", 0, 0.1808, 0.25], ["Y", "4e", 0, 0.616, 0.25], ["Si", "8f", 0.2202, 0.0812, 0.7966], ["O", "8f", 0.1186, 0.4322, 0.1388], ["O", "8f", 0.1523, 0.2265, 0.7473], ["O", "8f", 0.168, 0.0084, 0.0354]], "relaxed_in": "r²SCAN", "starting_structure": "a calculated one from the Alexandria database"}, "ground_state": {"method": "r²SCAN", "program": "dft", "energy_above_hull_meV_per_atom": 22, "magnetic_order": "none"}, "notes_on_the_results": {"notes": ["Without the coupling, neither edge is a threefold level that lies clear of the other bands, so no split-off energy is given."]}, "run_times": {"this_property": ["r²SCAN+SOC single point with band energies (20 atoms, 40 k-points, with a search for the band edges over many further k-points): 25 s on 16 vCPUs (Intel Xeon)."]}}